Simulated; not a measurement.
{"formula": "SrLaCuTe3", "space_group": "Pnma", "property": "spin–orbit splittings at the band edges", "method": {"name": "r²SCAN with spin–orbit coupling", "program": "dft", "known_error": "In our tests on 11 semiconductors with no atom heavier than tellurium, r²SCAN's split-off energies were typically 5% under the measured ones (in Carrier and Wei, arXiv:cond-mat/0403409), while its gaps are usually too narrow, and its spin splittings have had only one test against measurement (Sakano et al., arXiv:1205.3005)."}, "notes": ["The bands, and so the gap, were made self-consistent with spin–orbit coupling, with no atom moved.", "The crystal has an inversion, which with time reversal keeps every level twofold, so no band's spins are split.", "The remaining notes are on the crystal's structure and ground state.", "r²SCAN+rVV10 puts Cu's and Ag's filled d levels too high, so such a compound's gap is typically 0.6 to 1.1 eV too narrow, and can close.", "With spin–orbit coupling a gap in r²SCAN+rVV10 is usually too narrow, so it needn't be nearer the real one than the gap without."], "caution": "Some of these results are doubtful; see the notes after them.", "structure": {"cell": {"a": 11.88, "b": 4.427, "c": 14.418}, "sites": [["Sr", "4c", 0.2165, 0.25, -0.0004], ["La", "4c", 0.4812, 0.25, 0.2375], ["Cu", "4c", 0.2639, 0.25, 0.7201], ["Te", "4c", 0.102, 0.25, 0.5962], ["Te", "4c", 0.2376, 0.25, 0.3274], ["Te", "4c", 0.4458, 0.25, 0.6129]], "relaxed_in": "r²SCAN+rVV10", "starting_structure": "a calculated one from the Open Quantum Materials Database"}, "values": {"r²SCAN_gap_without_the_coupling_eV": 1.07, "r²SCAN_gap_with_the_coupling_eV": 0.9, "valence_top_at": "Γ", "conduction_bottom_at": "Γ", "valence_spin_splitting_meV": 0, "valence_spin_splitting_coefficient_α_eV_Å": 0, "conduction_spin_splitting_meV": 0, "conduction_spin_splitting_coefficient_α_eV_Å": 0}, "ground_state": {"method": "r²SCAN+rVV10", "program": "dft", "energy_above_hull_meV_per_atom": 37, "magnetic_order": "none"}, "notes_on_the_results": {"notes": ["Without the coupling, the valence edge at Γ has three levels within 64 meV. With it, the second pair of levels there lies 46 meV lower than the first, and the third 282 meV lower. The closest fit to one threefold level has a split-off energy of 255 meV. That doesn't count as a value, since without the coupling another level lies only 160 meV beyond them, and may be among those pairs.", "Without the coupling, the conduction edge isn't a threefold level that lies clear of the other bands, so it gets no split-off energy.", "The remaining notes are on the crystal's structure and ground state.", "The ground state's band edges weren't searched for again with spin–orbit coupling, so its gap with that may be too wide."]}, "run_times": {"this_property": ["r²SCAN single point (24 atoms, 12 k-points): 49 s on 4 vCPUs (Intel Xeon).", "r²SCAN single point (24 atoms, 60 k-points): 10 s on 16 vCPUs (AMD EPYC).", "r²SCAN single point with band energies (24 atoms, 12 k-points, bands at 45 k-points): 18 s on 16 vCPUs (AMD EPYC).", "r²SCAN single point with band energies (24 atoms, 12 k-points, bands at 4 k-points): 41 s on 4 vCPUs (Intel Xeon).", "r²SCAN+SOC single point with band energies (24 atoms, 12 k-points, with a search for the band edges over many further k-points): 93 s on 16 vCPUs (Intel Xeon).", "Together these used 38 vCPU-minutes."]}}